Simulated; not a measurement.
{"formula": "NbRhGa", "space_group": "P6_3/mmc", "property": "relaxed structure and formation energy", "method": {"name": "r²SCAN", "program": "dft", "known_error": "On alloys and other crystals with few anions or none in our tests, it missed measured formation enthalpies by 0.05 eV per atom and volumes by 1.5% on average. Its competing phases and elements may have used any of our builds. Put on one zero, their energies agreed within 0.13 meV per atom in nine of ten, but about one magnetic run in fifty ended in another state."}, "notes": ["A learned potential took the relaxation's first steps, and DFT finished it. No distortion of lower symmetry was looked for, except any that an order of spins or orbitals brings, so the crystal may be unstable against one.", "The hull is built from a list of measured and predicted phases of these elements, in the same method. Most of those were relaxed by a learned potential and then loosely by DFT, which in a few left the potential's cell as it was.", "In our tests the cohesive energies of 22 transition metals missed by 0.4 eV per atom on average, and a compound carries its elements' errors in proportion.", "The states at the Fermi level are averaged over about 0.1 eV.", "The formation energy is relative to bcc Nb, fcc Rh and α-Ga.", "Our list of phases has no other structure of this formula, so none was compared."], "values": {"formation_energy_eV_per_atom": -0.631, "energy_above_hull_meV_per_atom": 0, "cohesive_energy_eV_per_atom": 5.53, "band_gap_eV": 0.0, "states_at_fermi_level_per_eV_per_atom": 0.44, "unenhanced_sommerfeld_coefficient_mJ_per_K2_per_mol_of_atoms": 1.04, "density_g_per_cm3": 9.76, "volume_Å3_per_atom": 15.06, "magnetic_order": "none", "dimensions_of_bonding": 3, "is_polar": false, "nearest_neighbours_Å": {"Rh–Ga": 2.57, "Nb–Nb": 2.63}, "neighbours": {"Nb": "2 Nb at 2.63 Å, 6 Ga at 2.89 Å and 6 Rh at 2.89 Å", "Rh": "5 Ga (3 at 2.57 and 2 at 2.63 Å) and 6 Nb at 2.89 Å", "Ga": "5 Rh (3 at 2.57 and 2 at 2.63 Å) and 6 Nb at 2.89 Å"}, "shortest_distances_of_other_pairs_Å": {"Rh–Rh": 3.68, "Ga–Ga": 3.68}, "lowest_mixture_of_other_formulas": [{"formula": "Rh2NbGa", "space_group": "I4/mmm", "share_of_atoms": 0.533, "formation_energy_eV_per_atom": -0.687, "structure_is_from": "Alexandria"}, {"formula": "Nb3Ga2", "space_group": "P4/mbm", "share_of_atoms": 0.333, "formation_energy_eV_per_atom": -0.449, "structure_is_from": "the Materials Project"}, {"formula": "RhGa", "space_group": "Pm-3m", "share_of_atoms": 0.133, "formation_energy_eV_per_atom": -0.727, "structure_is_from": "the Materials Project"}], "energy_above_that_mixture_meV_per_atom": -17}, "structure": {"cell": {"a": 4.457, "c": 5.254}, "sites": [["Nb", "2a", 0, 0, 0], ["Rh", "2c", "1/3", "2/3", 0.25], ["Ga", "2d", "1/3", "2/3", 0.75]], "relaxed_in": "r²SCAN", "before_relaxation": {"source": "a calculated one from the Open Quantum Materials Database", "space_group": "P6_3/mmc", "cell": {"a": 4.492, "c": 5.293}, "sites": [["Nb", "2a", 0, 0, 0], ["Rh", "2c", "1/3", "2/3", 0.25], ["Ga", "2d", "1/3", "2/3", 0.75]]}}, "notes_on_the_results": {"notes": ["The relaxed crystal is itself among the listed phases, one from OQMD.", "No lower state came from starting with parallel or opposed spins."]}, "run_times": {"relaxation_and_ground_state": ["The learned potential PET-MAD, first guess at the structure, which DFT may not use (6 atoms): 10 s on 4 vCPUs (AMD EPYC).", "r²SCAN single point, 11 runs: from 5 s (6 atoms, 448 k-points, light settings) to 22 s (12 atoms, 224 k-points, spin-polarised, light settings) on 4 vCPUs (AMD EPYC), summing to 2.0 min.", "r²SCAN single point (12 atoms, 256 k-points, spin-polarised, light settings): 12 s on 16 vCPUs (AMD EPYC).", "r²SCAN relaxation (6 atoms, 567 k-points, 5 steps): 12 s on 4 vCPUs (AMD EPYC).", "r²SCAN relaxation (6 atoms, 1,210 k-points, 5 steps): 6 s on 16 vCPUs (AMD EPYC).", "r²SCAN single point with band energies (6 atoms, 648 k-points, bands at 209 k-points): 14 s on 4 vCPUs (AMD EPYC).", "Together these used 15 vCPU-minutes."]}}